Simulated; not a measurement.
{"formula": "MgMnTeO6", "space_group": "P312", "property": "effective masses", "method": {"name": "r²SCAN+U without spin–orbit coupling or phonons, as the bare bands' conductivity masses, averaged over each edge's carriers at 300 K", "program": "The DFT code and BoltzTraP2 26.3.1", "known_error": "We have no test on magnets, whose masses depend strongly on the functional and the U."}, "notes": ["A carrier's mass is the harmonic mean over directions.", "The distance to the next band is the least at one k-point, among the states within 0.1 eV of the edge.", "The masses are averaged over magnetic domains.", "The moments are held in their order, which a real crystal may have lost at 300 K. Another order, even of nearly the same energy, can halve or double a heavy mass.", "These masses can depend strongly on the U, and with the same U two codes differed by a quarter in one of our tests. Real carriers in such a crystal may hop as small polarons, which are left out.", "The remaining notes are on the crystal's structure and ground state.", "In our tests on oxides, the gap in r²SCAN with a U missed measured ones by 0.5 eV on average, and was about as often too wide as too narrow.", "r²SCAN+U can choose the wrong magnetic order, or give one to a crystal that really has none."], "values": {"electron_mass_mₑ": 2.7, "electron_masses_by_direction_mₑ": {"in the ab plane": 2.8, "along c": 2.5}, "electron_density_of_states_mass_mₑ": 4.4, "effective_density_of_conduction_states_at_300_K_per_cm3": 2.3e+20, "distance_to_the_next_conduction_band_of_its_spin_eV": 0.08, "hole_mass_mₑ": 2.5, "hole_masses_by_direction_mₑ": {"in the ab plane": 3.5, "along c": 1.6}, "hole_density_of_states_mass_mₑ": 2.6, "effective_density_of_valence_states_at_300_K_per_cm3": 1.1e+20, "distance_to_the_next_valence_band_of_its_spin_eV": 0.16}, "structure": {"cell": {"a": 4.97, "c": 4.535}, "sites": [["Mg", "1a", 0, 0, 0], ["Mn", "1d", "1/3", "2/3", 0.5], ["Te", "1f", "2/3", "1/3", 0.5], ["O", "6l", 0.0035, 0.3578, 0.7298]], "relaxed_in": "r²SCAN+U (U = 1.7 eV on Mn)", "starting_structure": "a calculated one, made by putting other elements into a structure from the Materials Project or the Crystallography Open Database and relaxing it with the learned potential PET-OMat"}, "ground_state": {"method": "r²SCAN+U", "program": "dft", "energy_above_hull_meV_per_atom": 0, "magnetic_order": "antiferromagnetic"}, "notes_on_the_results": {"notes": ["The magnetic cell is twice as large as the crystal's primitive cell. That folds the bands, so the next band can be the same one, brought from another wavevector."]}, "run_times": {"this_property": ["r²SCAN+U single point with band energies, 5 runs (18 atoms, 256 k-points, spin-polarised): from 24 s (bands at 84 k-points) to 61 s (bands at 287 k-points) on 16 vCPUs (AMD EPYC), summing to 3.9 min.", "BoltzTraP2, band interpolation and Boltzmann transport (18 atoms, 14 bands, 427 irreducible k-points): 10 s on 4 vCPUs (AMD EPYC).", "Together these used 63 vCPU-minutes."]}}